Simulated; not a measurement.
{"formula": "Rb2ZrO3", "space_group": "Cmcm", "property": "Bader charges", "method": {"name": "r²SCAN, with Bader's analysis of the density", "program": "our DFT code", "known_error": "In our tests on over 100 crystals, our DFT code's and VASP's mean charges of an element differed by 0.01 e in the median, and by about 0.3 e at most, in perchlorates, where our DFT code's match a calculation with all the electrons."}, "notes": ["A Bader charge is not an oxidation state: in a salt it's usually smaller, and in an alloy it also counts how the atoms share the space.", "Our own script averages the atoms' charges, and gives any maximum of the density on a bond between two like atoms of a non-metal or metalloid to those atoms.", "The remaining notes are on the crystal's structure and ground state.", "The gap in r²SCAN is typically 20 to 30% too narrow, by our tests."], "values": {"mean_charges_e": {"Rb": 0.84, "Zr": 2.48, "O": -1.39}, "mean_basin_volumes_Å3": {"Rb": 25.7, "Zr": 11.6, "O": 18.1}}, "structure": {"cell": {"a": 10.765, "b": 7.401, "c": 5.895}, "sites": [["Rb", "8g", 0.1629, 0.1425, 0.25], ["Zr", "4c", 0, 0.5876, 0.25], ["O", "4c", 0, 0.8456, 0.25], ["O", "8e", 0.3754, 0, 0]], "relaxed_in": "r²SCAN", "starting_structure": "a calculated one from the Open Quantum Materials Database"}, "ground_state": {"method": "r²SCAN", "program": "our DFT code", "energy_above_hull_meV_per_atom": 0, "magnetic_order": "none"}, "run_times": {"this_property": ["Our DFT code, r²SCAN single point with Bader charges (12 atoms, 160 k-points): 23 s on 4 vCPUs (Intel Xeon)."]}}